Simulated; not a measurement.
{"formula": "Hf3TiIn2C2", "space_group": "P3m1", "property": "electric field gradients and quadrupole couplings", "method": {"name": "r²SCAN", "program": "dft", "known_error": "In our tests on 74 crystals, 83 quadrupole couplings of various elements lay typically 10% from the measured ones, and within 25% four times in five, though small ones can be far off."}, "notes": ["The gradients are for atoms at rest. Vzz is the tensor's principal value of largest size. A coupling is the size of eQVzz/h, for the isotope's tabulated quadrupole moment Q (Stone, IAEA, INDC(NDS)-0833, 2021). A site's number counts its element's sites in the structure's order.", "Spin–orbit coupling is left out, which can move the gradients at and beside Hf and In. In our tests it moved some heavy elements' by next to nothing, and Bi's in Bi₂Se₃ by over half."], "structure": {"cell": {"a": 3.274, "c": 14.627}, "sites": [["Hf", "1a", 0, 0, 0], ["Hf", "1a", 0, 0, 0.3413], ["Hf", "1b", "1/3", "2/3", 0.5092], ["Ti", "1b", "1/3", "2/3", 0.8426], ["In", "1a", 0, 0, 0.6806], ["In", "1b", "1/3", "2/3", 0.1707], ["C", "1c", "2/3", "1/3", 0.425], ["C", "1c", "2/3", "1/3", 0.9156]], "relaxed_in": "r²SCAN", "starting_structure": "a calculated one, made by putting other elements into a structure from the Materials Project or the Crystallography Open Database and relaxing it with the learned potential PET-OMat"}, "values": {"sites": {"Hf1": {"Vzz_1e21_V_per_m2": 13.5, "asymmetry": 0.0, "isotope": "177Hf", "quadrupole_coupling_size_MHz": 1104, "highest_NQR_line_MHz": 237}, "Hf2": {"Vzz_1e21_V_per_m2": 12.3, "asymmetry": 0.0, "isotope": "177Hf", "quadrupole_coupling_size_MHz": 998, "highest_NQR_line_MHz": 214}, "Hf3": {"Vzz_1e21_V_per_m2": 12.6, "asymmetry": 0.0, "isotope": "177Hf", "quadrupole_coupling_size_MHz": 1027, "highest_NQR_line_MHz": 220}, "Ti": {"Vzz_1e21_V_per_m2": 1.76, "asymmetry": 0.0, "isotope": "49Ti", "quadrupole_coupling_size_MHz": 10.5, "highest_NQR_line_MHz": 2.25}, "In1": {"Vzz_1e21_V_per_m2": -25.5, "asymmetry": 0.0, "Vzz_axis": "along c", "isotope": "115In", "quadrupole_coupling_size_MHz": 477, "highest_NQR_line_MHz": 79.4}, "In2": {"Vzz_1e21_V_per_m2": -25.5, "asymmetry": 0.0, "Vzz_axis": "along c", "isotope": "115In", "quadrupole_coupling_size_MHz": 476, "highest_NQR_line_MHz": 79.3}, "C1": {"Vzz_1e21_V_per_m2": 0.3, "asymmetry": 0.0}, "C2": {"Vzz_1e21_V_per_m2": 0.21, "asymmetry": 0.0}}}, "ground_state": {"method": "r²SCAN", "program": "dft", "energy_above_hull_meV_per_atom": 16, "magnetic_order": "none"}, "notes_on_the_results": {"notes": ["By Löwdin's projections, In1's p orbital along the axis of Vzz holds 1.07 electrons, and the two across it 0.64 each on average; In2's p orbital along the axis of Vzz holds 1.06 electrons, and the two across it 0.64 each on average. These counts move charge from anions to cations, so they compare only between sites with like neighbours, and to about 0.03 electron. In our tests such counts followed large changes of a gradient, but not always those of about 10%.", "At Hf1, Hf2, Hf3, Ti, C1 and C2, a coarser mesh of k-points may change the gradient by up to a quarter, or by 0.04 × 10²¹ V/m² where it is small."]}, "run_times": {"this_property": ["r²SCAN single point with electric field gradients, 2 runs (8 atoms): 24 s (1,805 k-points) and 49 s (3,528 k-points) on 16 vCPUs (AMD EPYC).", "r²SCAN single point (8 atoms, 900 k-points): 53 s on 4 vCPUs (AMD EPYC).", "Together these used 23 vCPU-minutes."]}}